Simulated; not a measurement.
{"formula": "C9H9CrNO7", "space_group": "Cc", "property": "effective masses", "method": {"name": "r²SCAN+rVV10 without spin–orbit coupling or phonons, as the bare bands' conductivity masses, averaged over each edge's carriers at 300 K", "program": "The DFT code and BoltzTraP2 26.3.1"}, "notes": ["A carrier's mass is the harmonic mean over directions.", "The distance to the next band is the least at one k-point, among the states within 0.1 eV of the edge.", "A density-of-states mass gives the effective density of states at 300 K, and can lie under the conductivity mass where a band isn't parabolic.", "Values are capped at 50 mₑ. A heavier mass is only rough, and the interpolation's noise can make it far too light.", "Coordinates of k are in the reciprocal axes of the conventional cell.", "The remaining notes are on the crystal's structure and ground state.", "In a crystal of molecules, the gap in r²SCAN+rVV10 was typically 35 to 45% narrower than by G₀W₀ in our tests."], "structure": {"cell": {"a": 12.717, "b": 15.052, "c": 6.683, "beta": 115.96}, "sites": [["N", "4a", -0.0022, 0.088, 0.0001], ["H", "4a", 0.0252, 0.3888, 0.7869], ["H", "4a", 0.022, 0.036, 0.1087], ["H", "4a", 0.053, 0.4111, 0.5556], ["H", "4a", 0.0864, 0.1909, 0.9245], ["H", "4a", 0.1498, 0.1569, 0.2055], ["H", "4a", 0.3374, 0.0717, 0.813], ["H", "4a", 0.3842, -0.0027, 0.0413], ["H", "4a", 0.4631, 0.439, 0.3453], ["H", "4a", 0.478, 0.187, 0.0608], ["Cr", "4a", 0.3636, 0.3342, 0.5403], ["C", "4a", 0.106, 0.1334, 0.0345], ["C", "4a", 0.1879, 0.0746, 0.9852], ["C", "4a", 0.2512, 0.2666, 0.5697], ["C", "4a", 0.2688, 0.4354, 0.4933], ["C", "4a", 0.2904, 0.3158, 0.2276], ["C", "4a", 0.3758, 0.0673, 0.9945], ["C", "4a", 0.4284, 0.3616, 0.8441], ["C", "4a", 0.4518, 0.228, 0.5957], ["C", "4a", 0.4895, 0.1168, 0.1067], ["O", "4a", 0.1591, 0.0055, 0.8811], ["O", "4a", 0.1817, 0.2217, 0.5869], ["O", "4a", 0.2078, 0.4948, 0.4707], ["O", "4a", 0.2409, 0.3073, 0.0387], ["O", "4a", 0.2941, 0.1094, 0.0641], ["O", "4a", 0.4602, 0.3803, 0.0287], ["O", "4a", 0.4997, 0.1609, 0.634]], "relaxed_in": "r²SCAN+rVV10", "starting_structure": "a measured one from the Crystallography Open Database"}, "values": {"electron_mass_mₑ": 4.2, "electron_masses_by_direction_mₑ": {"along c": 1.7, "along b": 15, "normal to the bc plane": 22}, "electron_density_of_states_mass_mₑ": 4.4, "effective_density_of_conduction_states_at_300_K_per_cm3": 2.3e+20, "conduction_bottom_at": "Γ", "distance_to_the_next_conduction_band_eV": 0.08, "hole_mass_mₑ": 33, "hole_masses_by_direction_mₑ": {"at 6° from the normal to the ab plane": 21, "at 6° from a": 25, "along b": "over 50"}, "hole_density_of_states_mass_mₑ": 16, "effective_density_of_valence_states_at_300_K_per_cm3": 1.6e+21, "valence_top_at": "zone-boundary point k = (0, 1, 0)", "distance_to_the_next_valence_band_eV": 0.0}, "ground_state": {"method": "r²SCAN+rVV10", "program": "dft", "energy_above_hull_meV_per_atom": 318, "magnetic_order": "none"}, "notes_on_the_results": {"notes": ["Holes, whose edge lies at the zone-boundary point k = (0, 1, 0): 21.2 mₑ at 6° from the normal to the ab plane, 25.3 at 6° from a and 230 along b, with a harmonic mean of 33.0. Their density-of-states mass, with all bands and valleys, is 16.0 mₑ. At the edge's own wavevector, the next band lies 0.05 eV lower. Among the states within 0.1 eV of the edge, that vertical distance falls to zero.", "The remaining notes are on the crystal's structure and ground state.", "Its volume ends 6% smaller than in the measured structure from which it began. The calculation leaves out thermal and zero-point expansion."], "on_the_method": {"known_error": "We have no test on crystals of molecules or on bands as narrow as its electrons' and holes', whose masses depend strongly on the functional, and whose real carriers often hop as small polarons."}}, "run_times": {"this_property": ["r²SCAN+rVV10 single point with band energies, 4 runs (54 atoms, 18 k-points): from 43 s (bands at 32 k-points) to 2.5 min (bands at 320 k-points) on 16 vCPUs (Intel Xeon), summing to 7.1 min.", "BoltzTraP2, band interpolation and Boltzmann transport (54 atoms, 8 bands, 170 irreducible k-points): 4 s on 4 vCPUs (AMD EPYC).", "Together these used 1.9 vCPU-hours."]}}